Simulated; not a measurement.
{"formula": "TlNdS2", "space_group": "R-3m", "property": "phonon spectrum", "method": {"name": "harmonic phonons by finite displacements in r²SCAN+rVV10", "program": "Our DFT code for the forces and phonopy 4.13 for the interpolation, with our own scripts for the force constants and sums", "known_error": "In our tests of r²SCAN on insulators without moments, the highest optical frequency at Γ, without any longitudinal shift, was typically 1.3% from the measured one (91 crystals) and the entropy at 298 K 1.2% (62), with nine in ten within about 6 and 4%, but one soft polar mode was 30% too low."}, "notes": ["The force constants are from frozen waves at 8 distinct wavevectors, on a superlattice that is at least 16 Å across.", "The LO–TO splitting is from Born charges and ε∞ found by perturbation theory in our DFT code with r²SCAN.", "The optical frequencies at Γ are without the shift of the longitudinal modes.", "The sums over the modes are given whether or not the crystal survives to each temperature, and leave out anharmonicity and thermal expansion.", "The sums also lack the part of the 4f electrons that are held in the core.", "An instability between the calculated wavevectors could be missed, as could a weak one to a uniform strain.", "The Debye temperature is that of a Debye spectrum with the same mean frequency, and can lie far from the usual one, which rests on the sound waves.", "The dispersion's lines are in the reciprocal axes of the conventional cell, and run from Γ up to the wave that doubles the primitive cell. A point with * is interpolated, which is least sure for the lowest branches, and can make a real mode imaginary. At ζ = 0 the longitudinal modes have their shift for that direction.", "Wavevectors q are in the reciprocal axes of the conventional cell.", "The vibrations are calculated without spin–orbit coupling, which can shift them with such heavy atoms.", "Our tests of these vibrations against measurement had no crystal with a partly filled 4f shell in the core.", "The remaining notes are on the crystal's structure and ground state.", "Nd is calculated as trivalent, with its 4f electrons held in the core, so their moment and levels are left out. Its PAW file is pslibrary's, regenerated with an added f projector that was set by agreement with VASP.", "The gap in r²SCAN+rVV10 is typically 20 to 30% too narrow, by our tests.", "The ground state's values with spin–orbit coupling are our DFT code's without it, plus the changes that VASP finds in r²SCAN, since our DFT code can't add it with our PAW files that hold 4f electrons in the core."], "structure": {"cell": {"a": 4.145, "c": 22.288}, "sites": [["Tl", "3a", 0, 0, 0], ["Nd", "3b", 0, 0, 0.5], ["S", "6c", 0, 0, 0.2358]], "relaxed_in": "r²SCAN+rVV10", "starting_structure": "a calculated one from the Materials Project"}, "values": {"has_imaginary_modes": false, "highest_frequency_cm-1": 279, "optical_frequencies_at_gamma_cm-1": [46, 46, 74, 171, 171, 202, 213, 213, 261], "highest_longitudinal_frequency_at_gamma_cm-1": 279, "frequencies_at_zone_boundary_cm-1": {"q = (0, 0, 3/2)": [32, 32, 43, 43, 71, 75, 177, 177, 208, 208, 263, 277], "q = (0, 1/2, 1)": [37, 38, 43, 74, 82, 144, 180, 188, 204, 207, 211, 267], "q = (1/2, 0, 1/2)": [38, 40, 54, 75, 84, 143, 179, 190, 199, 216, 226, 259]}, "dispersion_cm-1": {"(ζ, 0, 0)": {"ζ = 0": [0, 0, 0, 46, 48, 74, 171, 202, 213, 213, 261, 278], "ζ = 3/8*": [37, 39, 51, 78, 78, 133, 187, 187, 201, 213, 221, 267], "ζ = 3/4": [29, 33, 45, 63, 74, 102, 177, 188, 206, 210, 236, 266], "ζ = 9/8*": [31, 32, 48, 51, 66, 79, 179, 190, 205, 208, 257, 271], "ζ = 3/2": [37, 38, 43, 74, 82, 144, 180, 188, 204, 207, 211, 267]}, "(ζ, ζ, 0)": {"ζ = 0": [0, 0, 0, 46, 48, 74, 171, 202, 213, 213, 261, 278], "ζ = 1/6*": [34, 36, 46, 76, 79, 111, 188, 194, 203, 208, 228, 272], "ζ = 1/4": [38, 41, 48, 70, 102, 134, 183, 197, 200, 212, 215, 262], "ζ = 1/3*": [37, 47, 47, 71, 128, 129, 183, 195, 198, 213, 223, 257], "ζ = 1/2": [37, 38, 43, 74, 82, 144, 180, 188, 204, 207, 211, 267]}, "(0, 0, ζ)": {"ζ = 0": [0, 0, 0, 46, 46, 106, 171, 171, 213, 213, 261, 279], "ζ = 3/8*": [12, 12, 20, 45, 45, 103, 171, 171, 212, 212, 262, 279], "ζ = 3/4*": [22, 22, 39, 45, 45, 97, 174, 174, 211, 211, 262, 278], "ζ = 9/8*": [29, 29, 44, 44, 57, 87, 176, 176, 209, 209, 263, 278], "ζ = 3/2": [32, 32, 43, 43, 71, 75, 177, 177, 208, 208, 263, 277]}}, "density_of_states": {"bin_width_cm-1": 20, "percent_of_modes": [0, 15, 11, 10, 5, 3, 4, 1, 2, 16, 18, 4, 3, 7]}, "mean_frequency_cm-1": 140, "mean_frequency_by_element_cm-1": {"Tl": 43, "Nd": 110, "S": 203}, "debye_temperature_of_the_mean_frequency_K": 268, "widest_gap_cm-1": 27, "branch_groups": [{"branches": 6, "range_cm-1": [0, 144], "kinetic_energy_percent": {"Tl": 50, "Nd": 41}}, {"branches": 6, "range_cm-1": [171, 279], "kinetic_energy_percent": {"S": 91}}], "zero_point_energy_meV_per_atom": 26.0, "vibrational_free_energy_meV_per_atom": {"50 K": 24, "100 K": 18, "200 K": -9, "298 K": -46, "600 K": -204, "1000 K": -473}, "vibrational_entropy_J_per_K_mol_atoms": {"50 K": 8.1, "100 K": 17.7, "200 K": 31.8, "298 K": 41.0, "600 K": 58.0, "1000 K": 70.6}, "isochoric_heat_capacity_J_per_K_mol_atoms": {"50 K": 10.4, "100 K": 17.5, "200 K": 22.5, "298 K": 23.8, "600 K": 24.6, "1000 K": 24.8}, "isochoric_specific_heat_at_298_K_J_per_g_K": 0.23, "mean_on_site_force_constant_N_per_m": {"Tl": 26, "Nd": 127, "S": 82}, "rms_displacement_along_one_axis_at_298_K_Å": {"Tl": 0.15, "Nd": 0.093, "S": 0.1}, "rms_displacement_along_one_axis_at_0_K_Å": {"Tl": 0.045, "Nd": 0.037, "S": 0.054}, "rms_displacement_by_axis_at_298_K_Å": {"Tl": {"c": 0.15, "perpendicular to c": 0.15}, "Nd": {"c": 0.108, "perpendicular to c": 0.084}, "S": {"c": 0.102, "perpendicular to c": 0.099}}}, "ground_state": {"method": "r²SCAN+rVV10", "program": "our DFT code", "energy_above_hull_meV_per_atom": 0, "magnetic_order_without_4f_moments": "none"}, "notes_on_the_results": {"notes": ["The zone's boundary is listed only where a wave doubles the cell. The softest mode there has 100% of its kinetic energy on Tl, and moves the atoms mostly perpendicular to c. Tl moves furthest."]}, "run_times": {"this_property": ["Our DFT code, r²SCAN+rVV10 single point, 7 runs (4 atoms, 256 k-points): 10 to 20 s each on 4 vCPUs (AMD EPYC), summing to 2.0 min.", "Our DFT code, r²SCAN+rVV10 single point, 27 runs: from 9 s (8 atoms, 128 k-points) to 24 s (16 atoms, 64 k-points) on 16 vCPUs (AMD EPYC), summing to 7.3 min.", "Our DFT code, r²SCAN DFPT permittivity and Born charges with their ground state (4 atoms, 196 k-points, 256-point k-mesh for the field's response in a reduced basis, 1,920-point k-mesh for the sum of the electric susceptibility): 2.4 min on 4 vCPUs (AMD EPYC).", "phonopy, phonon spectrum and thermal properties from given force constants (4 atoms): 2 s on 4 vCPUs (AMD EPYC).", "phonopy, phonon density of states from given force constants (4 atoms): 2 s on 4 vCPUs (AMD EPYC).", "phonopy, phonon dispersion from given force constants (4 atoms): 2 s on 4 vCPUs (AMD EPYC).", "Together these used 2.3 vCPU-hours."]}}